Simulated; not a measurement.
{"formula": "NaNdTiO4", "space_group": "P4/nmm", "property": "point defect", "of": {"defect": "Mg on Na's site"}, "method": {"name": "HSE06 supercell at one k-point, with the atoms held where r²SCAN left them after a search in PBEsol, and corrected for its size", "program": "VASP 6.6.1, with our DFT code for the band gap and the permittivities, and pydefect 0.10.1 for the correction"}, "notes": ["Charges from +1 to −1 were calculated, in a supercell of 112 atoms whose images lie 10.5 Å apart. There, at one mean-value k-point, away from Γ, VASP relaxed ten defect structures with PBEsol, and then, with r²SCAN, the best at each charge that the defect held. A relaxation stops, often at its first step in the second functional, once it is predicted to gain under 4 meV more in the first or 8 meV in the second, and that gain is counted. One that runs out of steps may have up to 50 meV left. The size correction (after Kumagai and Oba) uses a static permittivity of 11 to 29 by axis.", "Only the nearest neighbours are listed, so longer bonds may be left out.", "In such a compound of Ti, HSE06's gap may be too wide as well as too narrow, and the levels' depths err with it.", "The remaining notes are on the crystal's structure and ground state.", "Nd is calculated as trivalent, with its 4f electrons held in the core, so their moment and levels are left out. Its PAW file is pslibrary's, regenerated with an added f projector that was set by agreement with VASP.", "The gap in r²SCAN is usually too narrow, but the 4f levels that are left out, above all Pr's and Tb's, can really lie inside a wide gap, and make the real one narrower still."], "caution": "Some of these results are doubtful; see the notes after them.", "structure": {"origin_choice": 2, "cell": {"a": 3.722, "c": 13.024}, "sites": [["Na", "2c", 0.25, 0.25, 0.0825], ["Nd", "2c", 0.25, 0.25, 0.3912], ["Ti", "2c", 0.25, 0.25, 0.773], ["O", "2c", 0.25, 0.25, 0.5704], ["O", "2c", 0.25, 0.25, 0.9071], ["O", "4f", 0.75, 0.25, 0.2645]], "relaxed_in": "r²SCAN", "starting_structure": "a calculated one from the Materials Project"}, "values": {"host_band_gap_eV": 4.28, "stable_charges": [1, 0], "transition_levels": [{"charges": "+1/0", "above_valence_band_eV": null, "below_conduction_band_eV": null}]}, "ground_state": {"method": "r²SCAN", "program": "our DFT code", "energy_above_hull_meV_per_atom": 0, "magnetic_order_without_4f_moments": "none"}, "notes_on_the_results": {"notes": ["The perfect crystal gains by a distortion that a defect or a carrier set off in another calculation, so it is probably unstable at 0 K, and these numbers are for the undistorted form.", "VASP then ran HSE06 on two of the defect's structures and on the perfect cell, with the atoms held. Those are the states that were stable in r²SCAN or might become so, and the hybrid hasn't tested any other charge. The valence-band top is the perfect cell's highest level, moved by r²SCAN's step from its k-point to the true top, and the gap of 4.3 eV is HSE06's by our DFT code. The 4f electrons of Nd are held in the core, so any band edge, level or trapping that they would bring is left out.", "A carrier is widely spread in the hybrid. In so small a cell its exchange with itself and the size correction then make its level too deep, so that isn't settled.", "As the Fermi level rises through the gap, the defect's charge goes from +1 to 0. (+1/0) isn't settled, and came out 4.10 eV above the valence-band top and 0.19 eV below the conduction-band bottom. No negative state was found to be stable in the gap.", "Counting from the valence-band top, the study from r²SCAN's energies, in the same gap, has (+1/0) not settled.", "At a charge of +1, it has 5 O at 2.00 to 2.22 Å, where Na had 5 O at 2.28 to 2.64 Å. At a charge of 0, with one unpaired electron and 84% of the atoms' spin on eight Ti, it has 5 O at 2.00 to 2.21 Å, where Na had 5 O at 2.28 to 2.64 Å.", "At a charge of 0 a carrier has a wide orbital, which in so small a cell gains up to 0.09 eV too much by exchange with itself, so it may be bound that much less. At a charge of 0 the structure wasn't relaxed in the hybrid, and may spread the electron too far in so polar a crystal, so its level may be deeper.", "At a charge of −1 the extra electrons spread widely from each of the search's usual starting structures that settled in PBEsol, whose conduction band lies too low. So four distorted starting structures were relaxed again at a k-point where that band lies 0.55 eV higher. None gave a settled structure with those electrons localised in the gap. A DX centre isn't ruled out."], "on_the_method": {"known_error": "Twenty donors' levels were 0.13 eV from measured ones on average, but the eight deeper than 0.1 eV were 0.3 off and the worst 1.2."}}, "run_times": {"this_property": ["Our DFT code, r²SCAN single point (14 atoms, 50 k-points): 7 s on 4 vCPUs (AMD EPYC).", "Our DFT code, HSE06 single point with band energies (14 atoms, 36 k-points, bands at 1 k-point): 48 s on 16 vCPUs (AMD EPYC).", "Our DFT code, r²SCAN single point with band energies (14 atoms, 128 k-points, bands at 4 k-points): 8 s on 4 vCPUs (AMD EPYC).", "Our DFT code, r²SCAN DFPT Γ-point phonons, permittivity and Born charges with their ground state (14 atoms, 50 k-points, 144-point k-mesh for the field's response in a reduced basis, 288-point k-mesh for the sum of the electric susceptibility): 3.0 min on 16 vCPUs (AMD EPYC).", "pydefect, finite-size charge corrections, 14 runs: 2 to 6 s each on 4 vCPUs, summing to 44 s.", "Its runs, timed or not, include those on the perfect crystal, and the semilocal search for the defect's structures."]}}